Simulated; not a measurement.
{"formula": "NaLaSn2Se4", "space_group": "P2/m", "property": "band gap", "method": {"name": "HSE06, without phonons or spin–orbit coupling, but for the values that name the coupling", "program": "dft", "known_error": "In our tests on 150 semiconductors to which it gave 1 to 4 eV, HSE06 missed the measured gap by 0.3 eV on average, and was up to about 1 eV too narrow in ionic ones."}, "notes": ["The change that spin–orbit coupling makes to the gap is from HSE06 made self-consistent with it.", "Coordinates of k are in the reciprocal axes of the conventional cell."], "structure": {"cell": {"a": 7.253, "b": 4.283, "c": 7.509, "beta": 108.73}, "sites": [["Na", "1a", 0, 0, 0], ["La", "1e", 0.5, 0.5, 0], ["Sn", "1f", 0, 0.5, 0.5], ["Sn", "1g", 0.5, 0, 0.5], ["Se", "2m", 0.2521, 0, 0.7529], ["Se", "2n", 0.255, 0.5, 0.2504]], "relaxed_in": "r²SCAN+rVV10", "starting_structure": "a calculated one from the Alexandria database"}, "values": {"band_gap_eV": 1.39, "gap_type": "direct", "valence_top_at": "zone-boundary point k = (0, 0, 0.5)", "conduction_bottom_at": "zone-boundary point k = (0, 0, 0.5)", "least_direct_gap_eV": 1.39, "band_gap_with_spin_orbit_eV": 1.34, "least_direct_gap_with_spin_orbit_eV": 1.34}, "ground_state": {"method": "r²SCAN+rVV10", "program": "dft", "energy_above_hull_meV_per_atom": 74, "band_gap_eV": 1.17, "band_gap_with_spin_orbit_eV": 1.11, "magnetic_order": "none"}, "run_times": {"this_property": ["HSE06 single point with band energies (8 atoms, 80 k-points, bands at 3 k-points): 35 s on 16 vCPUs (Intel Xeon).", "HSE06 single point (8 atoms, 16 k-points): 8 s on 16 vCPUs (Intel Xeon).", "HSE06+SOC single point (8 atoms, 16 k-points): 40 s on 16 vCPUs (Intel Xeon).", "Together these used 22 vCPU-minutes."]}}